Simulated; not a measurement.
{"formula": "MgInGaSe4", "space_group": "I-4", "property": "dielectric response", "method": {"name": "r²SCAN perturbation theory for the field, and r²SCAN+rVV10 finite displacements for the vibrations, at 0 K", "program": "dft", "known_error": "In our tests against measurements, in r²SCAN, electronic permittivities of main-group and closed-shell compounds were typically 4% too high (65 crystals), and static ones under 20 were 4% off (85, mostly measured at room temperature)."}, "notes": ["The indices and the reflectance, at normal incidence, hold well below the gap and above the vibrations, and the polarisability is by Clausius and Mossotti's relation. A single permittivity is a mean over directions, and the single index and the reflectance follow from the mean electronic permittivity. The principal indices are listed lowest first, and the birefringence is their spread.", "Tensors have x along a and y in the plane of a and b, and a Born tensor is that of the atom at its site's listed position, with a row for each direction of the field.", "The listed frequencies are harmonic, at Γ and transverse, with each degenerate set given once. Stability away from Γ wasn't calculated.", "The static permittivity is for a cell that keeps its shape, so it leaves out any part from a piezoelectric strain.", "The remaining notes are on the crystal's structure and ground state.", "The gap in r²SCAN+rVV10 is typically 20 to 30% too narrow, by our tests."], "values": {"static_permittivity": 8.78, "electronic_permittivity": 5.8, "ionic_permittivity": 2.98, "refractive_index": 2.41, "principal_refractive_indices": [2.391, 2.391, 2.442], "birefringence": 0.051, "reflectance_below_the_gap": 0.171, "electronic_polarisability_Å3_per_formula_unit": 27.7, "static_permittivity_tensor": [[8.57, 0, 0], [0, 8.57, 0], [0, 0, 9.19]], "electronic_permittivity_tensor": [[5.72, 0, 0], [0, 5.72, 0], [0, 0, 5.96]], "born_charges_e": [{"site": "Mg", "mean": 2.0, "tensor": [[2.09, 0.38, 0], [-0.38, 2.09, 0], [0, 0, 1.82]]}, {"site": "In", "mean": 2.78, "tensor": [[2.69, -0.56, 0], [0.56, 2.69, 0], [0, 0, 2.97]]}, {"site": "Ga", "mean": 2.54, "tensor": [[2.45, 0.52, 0], [-0.52, 2.45, 0], [0, 0, 2.73]]}, {"site": "Se", "mean": -1.83, "tensor": [[-1.67, -0.33, 0.41], [-0.17, -1.94, -0.48], [0.4, -0.53, -1.88]]}], "infrared_active_frequencies_cm-1": [71, 85, 98, 115, 207, 215, 220, 249, 273, 295], "permittivity_that_each_adds": [0.43, 0.16, 0.04, 0.16, 0.44, 0.59, 0.0, 0.38, 0.61, 0.16], "other_optical_frequencies_cm-1": [128, 177, 199], "highest_polar_longitudinal_frequency_cm-1": 312}, "structure": {"cell": {"a": 5.873, "c": 10.936}, "sites": [["Mg", "2a", 0, 0, 0], ["In", "2b", 0, 0, 0.5], ["Ga", "2c", 0, 0.5, 0.25], ["Se", "8g", 0.2461, 0.2509, 0.8594]], "relaxed_in": "r²SCAN+rVV10", "starting_structure": "a calculated one from the Alexandria database"}, "ground_state": {"method": "r²SCAN+rVV10", "program": "dft", "energy_above_hull_meV_per_atom": 7, "magnetic_order": "none"}, "notes_on_the_results": {"notes": ["Of the 2.98 that the ions add to the mean permittivity, 0.61 comes from the vibration at 273 cm⁻¹ (kinetic energy 82% Mg and 18% Se), 0.59 from that at 215 cm⁻¹ (62% Se, 27% Ga and 11% In) and 0.44 from that at 207 cm⁻¹ (58% Se and 39% In). The lowest vibration that adds 0.1 or more is at 71 cm⁻¹ (65% Se and 25% In), and adds 0.43. The polar vibrations' mean frequency, weighted by what each adds and taken over inverse squares, is 135 cm⁻¹.", "The lowest optical vibration's kinetic energy is 65% Se and 25% In, and the highest one's 79% Mg and 20% Se."]}, "run_times": {"this_property": ["r²SCAN+rVV10 finite-difference Γ-point phonons with their ground state (7 atoms, 75 k-points): 27 s on 16 vCPUs (AMD EPYC).", "r²SCAN DFPT permittivity and Born charges with their ground state (7 atoms, 75 k-points, further k-points of its own for the field's response): 22 s on 16 vCPUs (AMD EPYC).", "Together these used 13 vCPU-minutes."]}}